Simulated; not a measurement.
{"formula": "Cs3B6H12Se4Br", "space_group": "P6_3mc", "property": "point defect", "of": {"defect": "N on Se's site", "site": ["Se", "6c", 0.2258, 0.7742, 0.5969]}, "method": {"name": "HSE06 supercell at one k-point, with the atoms held where r²SCAN left them after a search in PBEsol, and corrected for its size", "program": "VASP 6.6.1, with our DFT code for the band gap and the permittivities, and pydefect 0.10.1 for the correction"}, "notes": ["Charges from +1 to −1 were calculated, in a supercell of 104 atoms whose images lie 10.7 Å apart. There, at one mean-value k-point, away from Γ, VASP relaxed nine defect structures with PBEsol, and then, with r²SCAN, the best at each charge that the defect held. A relaxation stops, often at its first step in the second functional, once it is predicted to gain under 4 meV more in the first or 8 meV in the second, and that gain is counted. One that runs out of steps may have up to 50 meV left. The size correction (after Kumagai and Oba) uses a static permittivity of 5.4 to 5.9 by axis. Of two sites it is on the one that is lowest at a charge of −1, by 0.27 eV in PBEsol. Its other charges were started only there, and on another site its levels may differ.", "Only the nearest neighbours are listed, so longer bonds may be left out.", "The remaining notes are on the crystal's structure and ground state.", "The gap in r²SCAN is typically 20 to 30% too narrow, by our tests."], "caution": "Some of these results are doubtful; see the notes after them.", "values": {"host_band_gap_eV": 5.62, "stable_charges": [1, 0, -1], "transition_levels": [{"charges": "+1/0", "above_valence_band_eV": 0.39, "below_conduction_band_eV": 5.23}, {"charges": "0/-1", "above_valence_band_eV": 2.38, "below_conduction_band_eV": 3.24}]}, "structure": {"cell": {"a": 10.721, "c": 8.887}, "sites": [["Cs", "6c", 0.1558, 0.8442, 0], ["B", "6c", 0.2308, 0.7692, 0.3657], ["B", "6c", 0.4363, 0.5637, 0.6689], ["H", "6c", 0.4338, 0.5662, 0.8046], ["H", "6c", 0.4963, 0.5037, 0.6174], ["H", "12d", 0.1076, 0.4044, 0.3236], ["Se", "2b", "1/3", "2/3", 0.2765], ["Se", "6c", 0.2258, 0.7742, 0.5969], ["Br", "2a", 0, 0, 0.254]], "relaxed_in": "r²SCAN", "starting_structure": "a calculated one from the Materials Project"}, "ground_state": {"method": "r²SCAN", "program": "our DFT code", "energy_above_hull_meV_per_atom": 0, "magnetic_order": "none"}, "notes_on_the_results": {"notes": ["VASP then ran HSE06 on three of the defect's structures and on the perfect cell, with the atoms held. Those are the states that were stable in r²SCAN or might become so, and the hybrid hasn't tested any other charge. The valence-band top is the perfect cell's highest level, moved by r²SCAN's step from its k-point to the true top, and the gap of 5.6 eV is HSE06's by our DFT code.", "As the Fermi level rises through the gap, the defect's charge goes from +1 to 0, then −1. (+1/0) lies 0.39 eV above the valence-band top and 5.23 eV below the conduction-band bottom. (0/−1) lies 2.38 eV above the valence-band top and 3.24 eV below the conduction-band bottom.", "Counting from the valence-band top, the study from r²SCAN's energies, in the same gap, has (+1/0) at 0.50 eV; (0/−1) at 2.33 eV.", "At a charge of −1, it has 3 B at 1.48 Å, where Se had 3 B at 2.06 Å, and lies 0.4 Å off the site. At a charge of 0, with one unpaired electron and 45% of the atoms' spin on one N, it has 3 B at 1.50 Å, where Se had 3 B at 2.06 Å, and lies 0.6 Å off the site. At a charge of +1, it has 3 B at 1.49 Å, where Se had 3 B at 2.06 Å, and lies 0.6 Å off the site.", "In the study in r²SCAN, the last hole at a charge of +1 is bound hardly more deeply, if at all, than one that traps itself in the perfect crystal, which gains 0.59 eV with its self-interaction avoided. So it may belong or pass to the host, and that charge may not be stable. HSE06 often makes so wide a gap too narrow, by a few tenths of an eV or, in the widest, by over 2 eV, so levels may lie further from one edge or both than is given, and one just inside the true gap may be missed."], "on_the_method": {"known_error": "Only two deep acceptors' levels were checked, which were 0.06 and 0.13 eV deeper than measured."}}, "run_times": {"this_property": ["Our DFT code, r²SCAN single point (52 atoms, 3×3×3 k-mesh): 54 s on 4 vCPUs (Intel Xeon).", "Our DFT code, HSE06 single point with band energies (52 atoms, 12 k-points, bands at 2 k-points): 2.2 min on 32 vCPUs (AMD EPYC).", "Our DFT code, r²SCAN single point with band energies (52 atoms, 36 k-points, bands at 4 k-points): 12 s on 16 vCPUs (AMD EPYC).", "Our DFT code, r²SCAN DFPT Γ-point phonons, permittivity and Born charges with their ground state (52 atoms, 3×3×3 k-mesh, further k-points of its own for the field's response): 4.3 min on 16 vCPUs (Intel Xeon).", "pydefect, finite-size charge corrections, 10 runs: 2 to 3 s each on 4 vCPUs (AMD EPYC), summing to 22 s.", "Its runs, timed or not, include those on the perfect crystal, and the semilocal search for the defect's structures."]}}